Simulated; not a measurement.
{"formula": "TiRuGe", "space_group": "Ima2", "property": "Seebeck coefficient against doping and temperature", "of": {"carriers": "holes"}, "method": {"name": "Boltzmann equation at a constant relaxation time, on HSE06's bands with spin–orbit coupling, as our own script fitted them to its levels and r²SCAN's", "program": "The DFT code and BoltzTraP2 26.3.1", "known_error": "In our tests on five undoped semimetals at 300 K, it had the wrong sign in two, and missed the measured coefficients by 8 to 79 μV/K, while it gave another, Fe₂VAl, a false gap of about 1 eV. In later tests with the DFT code on ScAs and WSi₂, whose bands overlap by over 1 eV, it had the right signs, and missed their small coefficients by up to 7 μV/K. Our only test on a doped crystal whose bands overlap by over 0.1 eV in r²SCAN was Cu₃SbSe₄, which is really a semiconductor, and there it missed measured coefficients by up to 370 μV/K."}, "notes": ["BoltzTraP2 interpolated the bands from 713 k-points that symmetry leaves distinct, and misses further points near the edges by about 3 meV.", "Each mass is that of one parabolic band with as many holes and the same conductivity or Seebeck coefficient. Those are of the holes alone, and count the undoped crystal's own among them.", "The values without an axis are for grains of all orientations side by side.", "While one sign of carrier conducts, the coefficient depends on how the relaxation time changes with energy, and not on its length. The second set of values has scattering in proportion to the density of states, which in doped crystals missed measurements by more, nearly always falling short, and sometimes had the wrong sign. Among undoped semimetals it had the measured sign in CoSi, NbP, NbAs, TaAs and ScAs, but on r²SCAN's bands not in Fe₂VAl.", "Doping only moves the Fermi level in the static crystal's bands, which is crude at 10²¹ per cm³. Phonon drag and polarons are left out, and whether the crystal can be so doped or so heated isn't calculated."], "caution": "Some of these results are doubtful; see the notes after them.", "values": {"net_doping_per_cm3": [1e+18, 1e+19, 1e+20, 1e+21], "seebeck_coefficient_microvolt_per_K": {"300 K": [5, 5, 6, 6], "600 K": [4, 4, 5, 7], "900 K": [-3, -3, -2, 1]}, "seebeck_coefficient_with_scattering_by_density_of_states_microvolt_per_K": {"300 K": [2, 2, 3, 7], "600 K": [4, 4, 4, 1], "900 K": [-5, -5, -5, -9]}, "seebeck_coefficient_by_axis_microvolt_per_K": {"a": {"300 K": [2, 2, 3, 3], "600 K": [-4, -4, -3, 0], "900 K": [-16, -16, -15, -10]}, "b": {"300 K": [1, 1, 1, 0], "600 K": [-1, -1, -1, -1], "900 K": [-4, -4, -4, -3]}, "c": {"300 K": [20, 20, 20, 19], "600 K": [38, 38, 38, 30], "900 K": [43, 43, 42, 35]}}, "conductivity_over_relaxation_time_1e18_per_ohm_m_s": {"300 K": [62, 62, 62, 66], "600 K": [63, 63, 63, 66], "900 K": [65, 65, 65, 66]}, "conductivity_over_relaxation_time_by_axis_1e18_per_ohm_m_s": {"a": {"300 K": [120, 120, 120, 120], "600 K": [120, 120, 120, 120], "900 K": [130, 130, 130, 120]}, "b": {"300 K": [32, 32, 32, 33], "600 K": [32, 32, 32, 32], "900 K": [33, 33, 33, 32]}, "c": {"300 K": [35, 35, 36, 43], "600 K": [36, 36, 36, 42], "900 K": [36, 36, 36, 41]}}, "undoped_seebeck_coefficient_microvolt_per_K": {"300 K": 5, "600 K": 4, "900 K": -3}, "undoped_seebeck_coefficient_with_scattering_by_density_of_states_microvolt_per_K": {"300 K": 2, "600 K": 4, "900 K": -5}, "undoped_seebeck_coefficient_by_axis_microvolt_per_K": {"a": {"300 K": 2, "600 K": -4, "900 K": -16}, "b": {"300 K": 1, "600 K": -1, "900 K": -4}, "c": {"300 K": 20, "600 K": 38, "900 K": 43}}, "undoped_conductivity_over_relaxation_time_1e18_per_ohm_m_s": {"300 K": 62, "600 K": 63, "900 K": 65}, "undoped_conductivity_over_relaxation_time_by_axis_1e18_per_ohm_m_s": {"a": {"300 K": 120, "600 K": 120, "900 K": 130}, "b": {"300 K": 32, "600 K": 32, "900 K": 33}, "c": {"300 K": 35, "600 K": 35, "900 K": 36}}, "undoped_carriers_of_each_sign_per_cm3": {"300 K": 9.4e+20, "600 K": 1e+21, "900 K": 1.2e+21}, "fermi_level_below_the_valence_band_top_eV": {"300 K": [0.21, 0.21, 0.21, 0.28], "600 K": [0.21, 0.21, 0.21, 0.28], "900 K": [0.21, 0.21, 0.21, 0.27]}, "conductivity_mass_in_electron_masses": {"300 K": [0.96, 0.97, 0.99, 1.2], "600 K": [1.1, 1.1, 1.1, 1.2], "900 K": [1.2, 1.2, 1.2, 1.4]}, "seebeck_mass_in_electron_masses": {"300 K": [1.4, 1.4, 1.4, 1.4], "600 K": [1.4, 1.4, 1.4, 1.3], "900 K": [1.3, 1.3, 1.3, 1.2]}, "highest_power_factor_over_relaxation_time_1e10_W_per_m_K2_s": {"300 K": 0.25, "600 K": 0.29, "900 K": 0.0046}, "doping_at_that_power_factor_per_cm3": {"300 K": 9e+20, "600 K": 8e+20, "900 K": 1e+21}, "seebeck_coefficient_at_that_power_factor_microvolt_per_K": {"300 K": 6, "600 K": 7, "900 K": 1}, "overlap_of_these_bands_eV": 0.55}, "structure": {"cell": {"a": 7.189, "b": 11.316, "c": 6.558}, "sites": [["Ti", "4b", 0.25, 0.0015, 0], ["Ti", "4b", 0.25, 0.2275, 0.3481], ["Ti", "4b", 0.25, 0.6942, 0.8838], ["Ru", "4a", 0, 0, 0.3311], ["Ru", "8c", 0.04, 0.6259, 0.208], ["Ge", "4b", 0.25, 0.0363, 0.5901], ["Ge", "8c", 0.0059, 0.6673, 0.5802]], "relaxed_in": "r²SCAN", "starting_structure": "a calculated one from the Materials Project"}, "ground_state": {"method": "r²SCAN", "program": "dft", "energy_above_hull_meV_per_atom": 7, "magnetic_order": "none"}, "notes_on_the_results": {"notes": ["The bands are r²SCAN's, corrected by a fit to HSE06's own levels at 48 k-points. Near the edges the fit misses a point that is left out of it by about 13 meV, on average.", "The bands have an overlap of 0.55 eV, against an overlap of 0.46 eV in r²SCAN with spin–orbit coupling. A narrow gap or an overlap can change much with the method, and these results with it. HSE06 was made self-consistent on a thin k-mesh, which can widen a narrow gap by about 0.05 eV.", "Within 0.3 eV of their top, the valence bands have maxima at a point near k = (0.58, 0, 0) (2 valleys, in one spin–orbit branch), at a point near k = (0.21, 0.07, 0) (2 valleys, in one spin–orbit branch, 0.03 eV lower), at a point near k = (0.22, 0, 0) (2 valleys, in one spin–orbit branch, 0.06 eV lower) and at a point near k = (0.56, 0, 0) (2 valleys, in one spin–orbit branch, 0.07 eV lower). Here k is in the reciprocal axes of the conventional cell. Valleys with a barrier of under 15 meV between them count as one. Where the coupling parts the spins, a valley that is named for a point may lie beside it.", "If the real crystal has a gap, even HSE06 may leave it too narrow or closed, since the structure was relaxed without one, which can move the bonds that set it.", "The undoped crystal's own electrons and holes change the coefficient by 10 μV/K or more up to 10²¹ per cm³ at 300 K, up to 10²¹ at 600 K and up to 10²¹ at 900 K, and the second set's often at heavier doping and lower temperature too. Those values, of which some even have their sign reversed, hang on the overlap, and on giving electrons and holes the same relaxation time.", "The undoped values hang on the overlap, and the coefficient above all on the assumption that electrons and holes have the same relaxation time.", "The highest power factor is sought among the dopings of 10¹⁷ to 10²¹ per cm³ that give the coefficient the carriers' own sign, and leave the Fermi level within 0.5 eV of the overlap. At 900 K it is still rising at one of those limits. At 300, 600 and 900 K its coefficient is under 100 μV/K in size, so the carriers' own conduction of heat would leave a poor thermoelectric.", "The remaining notes are on the crystal's structure and ground state.", "Learned potentials relaxed some other structures of this formula and put them higher, and DFT didn't calculate them, so one may still be lower."]}, "run_times": {"this_property": ["r²SCAN+SOC single point with band energies, 19 runs (18 atoms, 240 k-points): from 79 s (bands at 6 k-points) to 2.2 min (bands at 52 k-points) on 16 vCPUs (AMD EPYC), summing to 34 min.", "Gaussian-process model of a hybrid's correction to the bands, 4 runs: 6 to 15 s each on 4 vCPUs (Intel Xeon), summing to 39 s.", "HSE06+SOC single point with band energies, 7 runs (18 atoms, 16 k-points, bands at 6 k-points, light settings): 2.0 to 2.7 min each on 32 vCPUs (AMD EPYC), summing to 17 min.", "BoltzTraP2, band interpolation and Boltzmann transport (18 atoms, 34 bands, 713 irreducible k-points): 28 s on 4 vCPUs (Intel Xeon).", "BoltzTraP2, band interpolation and search for valleys (18 atoms, 34 bands, 713 irreducible k-points): 17 s on 4 vCPUs (Intel Xeon).", "Together these used 18 vCPU-hours."]}}